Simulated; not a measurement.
{"formula": "CaVB4", "space_group": "P6/mmm", "property": "orbital make-up of the electronic states", "method": {"name": "r²SCAN, with Löwdin's projections of the states", "program": "our DFT code", "known_error": "In our tests on 61 crystals, our DFT code and VASP agreed within 0.05 eV on a centre and 1 point on a share nine times in ten, but another choice of orbitals often changes a share by 10 to 60% of itself, and typically moves a centre by 0.1 eV, or by 0.3 for an early metal's d and 0.7 for a metal's p."}, "notes": ["Our DFT code projects the states on free atoms' orbitals, made orthogonal by Löwdin's method, and our own script averages over energy, so counts and shares are approximate.", "A shell's centre is the mean energy of the middle 80% of its filled states, over all its element's atoms, and its marks are the means around their 10% and 90% points. Its count includes its share of the bonds, so a formally empty shell has one too.", "Energies are from the Fermi level, and states are counted down to −17 eV. A shell may have gaps between its marks, so its centre is a mean and needn't be a level. Weight in a distant band can pull a mark far out, and the centre too.", "Densities of states are of both spins, and are converged to about 5%, except beside narrow peaks and in dips. Those at the Fermi level are averaged over about 0.1 eV, so beside a steep edge they take in its tail.", "The rest of the states lies in shells that aren't named, such as most elements' outer s, or in no orbital, as between the atoms. Most metals' empty p shells aren't projected on, so their neighbours' counts and shares take in part of that weight.", "The empty d shell of Ca is projected on for the shares, and not for the counts.", "The d shell of Ca is wide enough to take in part of the neighbours' states, so its weight at the Fermi level can be too high."], "caution": "The crystal's structure or ground state is in some doubt; see the notes after the results.", "values": {"filled_shells": {"V 3d": {"electrons_per_atom": 3.8, "centre_eV": -2.95, "lower_mark_eV": -7.3, "upper_mark_eV": -0.5}, "B 2p": {"electrons_per_atom": 2.7, "centre_eV": -4.46, "lower_mark_eV": -9.3, "upper_mark_eV": -1.8}}, "states_at_the_fermi_level_per_eV_per_atom": 0.39, "mean_states_per_eV_per_atom_in_ranges_from_the_fermi_level": {"−1.5 to 0 eV": 0.23, "−0.3 to 0 eV": 0.38, "0 to 0.3 eV": 0.33, "0 to 1.5 eV": 0.41}, "shares_at_the_fermi_level_percent": {"V 3d": 44, "Ca 3d": 30, "B 2p": 21, "the rest": 6}, "states_at_the_fermi_level_per_eV_per_atom_of_its_element": {"Ca 3d": 0.7, "V 3d": 1.03, "B 2p": 0.12}}, "structure": {"cell": {"a": 3.04, "c": 7.225}, "sites": [["Ca", "1a", 0, 0, 0], ["V", "1b", 0, 0, 0.5], ["B", "4h", "1/3", "2/3", 0.2899]], "relaxed_in": "r²SCAN", "starting_structure": "a calculated one from the Open Quantum Materials Database"}, "ground_state": {"method": "r²SCAN", "program": "our DFT code", "energy_above_hull_meV_per_atom": 81, "magnetic_order": "antiferromagnetic", "kind_of_order_is_decided_in_this_method": false}, "notes_on_the_results": {"notes": ["Within 1.5 eV of the Fermi level the density of states, per eV and atom and averaged over about 0.1 eV, is highest (0.78) at the upper end of that range. Within 1.5 eV of the Fermi level it is lowest (0.15) at −1.20 eV.", "The remaining notes are on the crystal's structure and ground state.", "The magnetic order is undecided, since the lowest states are too close to rank with confidence. Only some starts reach its moments, and DFT often gives such a metal moments that the real one lacks, so this one's may not be real."]}, "run_times": {"this_property": ["Our DFT code, r²SCAN single point with density of states, 2 runs (12 atoms, 420 k-points, 2,574-point k-mesh for the density of states, spin-polarised): 27 to 28 s each on 16 vCPUs (AMD EPYC).", "Of these, the runs added for the analysis of the shells (methods run: r²SCAN) used 7.5 vCPU-minutes.", "Of these, the runs added for the analysis of the Fermi level (methods run: r²SCAN) used 7.2 vCPU-minutes.", "A calculation may also rest on runs that weren't added for it."]}}